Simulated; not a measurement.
{"property": "hyperfine couplings of a paramagnetic defect, as ESR and ENDOR would see them", "host": "bixbyite In₂O₃", "formula": "In2O3", "defect": "Al on a site of In next to N on a site of O", "symbol": "Al_In–N_O", "charge": 0, "spin_S": "1/2", "lies_on": "site 1 of In's 2 kinds (6 O at a mean 2.18 Å in the crystal)", "method": "Every coupling is calculated by DFT, and not measured, in the plane-wave PAW program VASP 6.6.1 (a patched build), with the tensors as in Szász, Hornos, Marsman and Gali (Phys. Rev. B 88, 075202). Each is under its method's name: the screened hybrid HSE06; DD-PBE0, an unscreened hybrid with a share of 1/ε∞ = 0.232 of exact exchange (with ε∞ from r²SCAN in our DFT code); the meta-GGA r²SCAN; or the GGA PBEsol. With less exact exchange a trapped carrier tends to spread further. The cell has 160 sites, on r²SCAN's lattice from our DFT code, with one mean-value k-point, a cutoff of 400 eV and the PAW files Al_GW, In_d, N and O. The starting structure and the spin came from an earlier search over sites, shapes and spins, in r²SCAN and HSE06 in our DFT code. HSE06 relaxed it at that spin, aiming at forces under 0.05 eV/Å. Each method was then made self-consistent at that one structure and spin, from HSE06's orbitals. To show the one k-point's error, which is probably smaller in the hybrids, PBEsol was also run on a 2×2×2 Monkhorst–Pack mesh. The contact term includes VASP's perturbative term for the core's polarisation at N and O, which VASP finds with a GGA's potential in every method. It leaves out the frozen core's polarisation at Al and In. The calculation is scalar-relativistic, with no spin–orbit coupling, and so has no g shift and no orbital term. It has no vibrations either. Nuclear spins, moments and abundances are from EasySpin's table, after Stone (IAEA INDC(NDS)-0658 and 0650).", "lab_check": "For nuclei other than transition-metal guests' own, the method passed its check against 73 measured couplings of 45 centres: HSE06's median error in a coupling's size was 7%, with 65 within 30%. DD-PBE0's was 7%, r²SCAN's 10% and PBEsol's 19%. HSE06's median error in 16 measured quadrupole couplings' sizes was 8%, and 58 of 71 centres had the point group of their source's model. Signs weren't checked, and many of the measured values were read from abstracts or from others' tables. Another 8 measured centres have no finished calculation.", "known_error": "In tests in HSE06 on a few centres, the largest coupling of the atom with the most spin changed by up to 7% in a cell twice as large (5 centres, in SiC, AlN, Si₃N₄ and HfO₂), by up to 3% with a higher cutoff and finer grids (9 centres), and by under 1% when relaxed further (10). In the first two of those tests, weaker couplings changed by up to 11% and 6%. All of those were at the Γ point. For five more centres in smaller cells of InGaZnO₄, In₂O₃ and ZnO, three of them at a mean-value point, the higher cutoff and finer grids changed none by over 4%. In narrower gaps the spin reaches further, and the errors are larger: for Se⁺ in Si, in PBEsol, 512 sites on a mesh changed the nearest Si's coupling by about 20%, and a weaker one by over a factor of two. Each PAW file was tested on a few small radicals or free ions, against all-electron X2C in PySCF in the same functional, with the coupling's operator by our own code. Each isotope below has VASP's error in a for the worst test with s-like spin, and for the worst with pure p or d spin, whose a comes from polarisation alone, where there was such a test. Those errors are percentages of the all-electron HSE06 value, and a positive one lies on the side away from zero. With p or d spin, much of r²SCAN's and PBEsol's difference from HSE06 in a is this error in the core's treatment, so b and the atoms' spins compare the functionals more fairly. The field gradients weren't tested in that way. Quadrupole couplings of B, Zn, Ga, Ge and In may be somewhat off. Searching 61 defects again, with three times the random moves, found a lower state at 7 of their 183 stable charges (4%).", "definitions": "Couplings are for H = S·A·I, with the state's whole spin S, and include the sign of the isotope's magnetic moment. The isotropic part a is the contact term. The axial part b is half of the dipolar principal value of largest size, so an axial tensor has a + 2b along its axis and a − b across it. At g = 2, 28.0 MHz splits a line by 1 mT. Vzz is the electric field gradient's principal value of largest size, and η is |Vxx − Vyy|/|Vzz|. In the methods other than HSE06, b and Vzz are from the principal values whose axes lie nearest to HSE06's. An atom's spin is the net spin, in electrons, of all the space that is nearer to it than to any other atom, so a vacancy's is shared among its neighbours. The parts by angular momentum are those within its PAW sphere, which misses much of a diffuse orbital and can take in some of a neighbour's. Places are in Å from the defect's middle. They and the axes are in the Cartesian frame of the primitive cell below. A small v is a vacancy.", "notes": ["The quadrupole coupling of Al may be somewhat too small, through its PAW file."], "structure_in_HSE06": {"in_words": "One Al lies on a 6-fold site of In, with 5 O at 1.96 to 2.02 Å and 1 N at 2.01 Å. One N lies on a 4-fold site of O, with 1 Al at 2.01 Å, 3 In at 2.16 to 2.47 Å and 2 O at 2.67 to 2.68 Å. Those two atoms are 2.01 Å apart.", "atoms_as_element_x_y_z_spin": ["Al 0.61 -0.39 0.70 -0.01", "N -0.61 0.39 -0.70 0.83", "O 1.84 -1.18 2.00 0.00", "O 1.43 -1.68 -0.57 0.01", "O -0.29 0.96 1.90 0.06", "O -0.73 -1.64 1.55 0.00", "O 1.95 0.89 -0.12 0.00", "In -2.30 -0.37 -1.81 -0.01", "In 0.54 2.12 -1.44 -0.01", "In -1.97 1.85 0.76 0.02", "O -0.77 -1.33 -2.98 0.03", "O -3.50 1.09 -0.61 0.02", "O -0.88 3.35 -0.24 0.02"]}, "spin_on_all_atoms_by_element": {"HSE06": {"Al": -0.01, "In": 0.01, "N": 0.83, "O": 0.17}, "DD-PBE0": {"Al": -0.01, "In": 0.01, "N": 0.82, "O": 0.18}, "r²SCAN": {"Al": -0.01, "In": 0.0, "N": 0.8, "O": 0.2}, "PBEsol": {"Al": -0.01, "In": 0.01, "N": 0.72, "O": 0.27}, "PBEsol on the mesh": {"Al": -0.01, "In": 0.01, "N": 0.72, "O": 0.27}}, "isotopes": {"¹⁴N": {"I": "1", "γ/2π_MHz/T": 3.078, "Q_barn": 0.02044, "natural_abundance_percent": 99.632, "tests_on_radicals": {"with s-like spin": {"all_electron_a_in_HSE06_MHz": 127, "VASP's_error_percent": {"HSE06": 2, "r²SCAN": 13, "PBEsol": 5}}, "with pure p spin": {"all_electron_a_in_HSE06_MHz": 26.2, "VASP's_error_percent": {"HSE06": 6, "r²SCAN": 67, "PBEsol": 22}}, "VASP's_error_in_b_in_HSE06_percent": 3}}, "²⁷Al": {"I": "5/2", "γ/2π_MHz/T": 11.103, "Q_barn": 0.1466, "natural_abundance_percent": 100.0, "tests_on_radicals": {"with s-like spin": {"all_electron_a_in_HSE06_MHz": 640, "VASP's_error_percent": {"HSE06": -1, "r²SCAN": -5, "PBEsol": 0}}, "with pure p spin": {"all_electron_a_in_HSE06_MHz": -118, "VASP's_error_percent": {"HSE06": 4, "r²SCAN": 11, "PBEsol": -4}}, "VASP's_error_in_b_in_HSE06_percent": 0}}, "¹¹⁵In": {"I": "9/2", "γ/2π_MHz/T": 9.386, "Q_barn": 0.77, "natural_abundance_percent": 95.71, "tests_on_radicals": {"with s-like spin": {"all_electron_a_in_HSE06_MHz": 3007, "VASP's_error_percent": {"HSE06": -3, "r²SCAN": 0, "PBEsol": 1}}, "with pure p spin": {"all_electron_a_in_HSE06_MHz": -489, "VASP's_error_percent": {"HSE06": -3, "r²SCAN": 2, "PBEsol": -2}}, "VASP's_error_in_b_in_HSE06_percent": 0}}, "¹⁷O": {"I": "5/2", "γ/2π_MHz/T": -5.774, "Q_barn": -0.0256, "natural_abundance_percent": 0.038, "tests_on_radicals": {"with s-like spin": {"all_electron_a_in_HSE06_MHz": -275, "VASP's_error_percent": {"HSE06": 3, "r²SCAN": 15, "PBEsol": 6}}, "with pure p spin": {"all_electron_a_in_HSE06_MHz": -58.8, "VASP's_error_percent": {"HSE06": 5, "r²SCAN": 69, "PBEsol": 19}}, "VASP's_error_in_b_in_HSE06_percent": 2}}}, "about_the_shells": "No symmetry was imposed on the runs. The approximate point group has those of the crystal's operations that keep the nearby atoms within 0.07 Å (0.2 Å in a flexible network, if its bonds match), and the main spins and their couplings within 15%, in HSE06 or on a mesh if one was run. Spins and tensors are averaged over it, since the supercell and its k-point often have less symmetry than the defect. Where they split like nuclei by more than that, the group found is too low. A shell is the nuclei of one element that lie about as far from the defect's middle and whose principal values match within about 5% of the largest, by symmetry or by chance. Its values are their mean, and its place, neighbours and axis are those of one of them. Only the defect's own atoms, those with the most spin and the most strongly coupled are given, and none that lies nearly as close to the defect's image in the next cell. The values are for one frozen structure, whose spin can be gathered on fewer atoms than ESR finds. A real centre that hops or tunnels between like distortions shows their average, and one on another of the host's sites may differ.", "approximate_point_group": "C1", "shells": [{"nucleus": "¹⁴N", "count": 1, "role": "the defect's own and the one with the most spin in HSE06", "place_Å": "-0.61 0.39 -0.70", "neighbours": "1 Al at 2.01 Å and 3 In at 2.16 to 2.47 Å", "spin_on_each_atom": {"HSE06": 0.826, "DD-PBE0": 0.823, "r²SCAN": 0.803, "PBEsol": 0.725, "PBEsol on the mesh": 0.724}, "spin_in_its_sphere_in_HSE06": {"s": 0.018, "p": 0.519}, "isotropic_a_MHz": {"HSE06": 22.4, "DD-PBE0": 21.8, "r²SCAN": 47.9, "PBEsol": 19.1, "PBEsol on the mesh": 19.0}, "core's_part_of_a_in_HSE06_MHz": -37.5, "axial_b_MHz": {"HSE06": 36.2, "DD-PBE0": 36.1, "r²SCAN": 35.9, "PBEsol": 31.5, "PBEsol on the mesh": 31.5}, "principal_values_in_HSE06_MHz": [94.7, -14.1, -13.4], "axis_of_b_in_HSE06": "-0.47 0.51 0.72", "quadrupole_coupling_eQVzz/h_MHz": {"HSE06": 5.48, "DD-PBE0": 5.47, "r²SCAN": 5.29, "PBEsol": 4.75, "PBEsol on the mesh": 4.77}, "η_in_HSE06": 0.09}, {"nucleus": "²⁷Al", "count": 1, "role": "the defect's own", "place_Å": "0.61 -0.39 0.70", "from_the_nearest_atom_with_the_most_spin_Å": 2.01, "neighbours": "5 O at 1.96 to 2.02 Å and 1 N at 2.01 Å", "spin_on_each_atom": {"HSE06": -0.006, "DD-PBE0": -0.006, "r²SCAN": -0.007, "PBEsol": -0.005, "PBEsol on the mesh": -0.005}, "spin_in_its_sphere_in_HSE06": {"s": -0.003, "p": -0.004, "d": -0.001}, "isotropic_a_MHz": {"HSE06": -26.6, "DD-PBE0": -26.4, "r²SCAN": -26.9, "PBEsol": -24.6, "PBEsol on the mesh": -24.6}, "axial_b_MHz": {"HSE06": 0.6, "DD-PBE0": 0.61, "r²SCAN": 0.48, "PBEsol": 0.64, "PBEsol on the mesh": 0.64}, "principal_values_in_HSE06_MHz": [-27.4, -27.1, -25.4], "axis_of_b_in_HSE06": "0.51 -0.49 0.71", "quadrupole_coupling_eQVzz/h_MHz": {"HSE06": -5.95, "DD-PBE0": -5.95, "r²SCAN": -5.77, "PBEsol": -5.82, "PBEsol on the mesh": -5.84}, "η_in_HSE06": 0.68}, {"nucleus": "¹¹⁵In", "count": 1, "place_Å": "-2.30 -0.37 -1.81", "from_the_nearest_atom_with_the_most_spin_Å": 2.16, "neighbours": "1 N at 2.16 Å and 5 O at 2.16 to 2.24 Å", "spin_on_each_atom": {"HSE06": -0.006, "DD-PBE0": -0.006, "r²SCAN": -0.007, "PBEsol": -0.005, "PBEsol on the mesh": -0.005}, "spin_in_its_sphere_in_HSE06": {"s": -0.008, "p": -0.005, "d": 0.002}, "isotropic_a_MHz": {"HSE06": -202, "DD-PBE0": -198, "r²SCAN": -207, "PBEsol": -205, "PBEsol on the mesh": -206}, "axial_b_MHz": {"HSE06": -1.67, "DD-PBE0": -1.59, "r²SCAN": -1.74, "PBEsol": -0.47, "PBEsol on the mesh": -0.49}, "principal_values_in_HSE06_MHz": [-205, -201, -199], "quadrupole_coupling_eQVzz/h_MHz": {"HSE06": -176, "DD-PBE0": -176, "r²SCAN": -169, "PBEsol": -167, "PBEsol on the mesh": -166}, "η_in_HSE06": 0.88}, {"nucleus": "¹¹⁵In", "count": 1, "place_Å": "-1.97 1.85 0.76", "from_the_nearest_atom_with_the_most_spin_Å": 2.47, "neighbours": "5 O at 2.11 to 2.22 Å and 1 N at 2.47 Å", "spin_on_each_atom": {"HSE06": 0.019, "DD-PBE0": 0.019, "r²SCAN": 0.016, "PBEsol": 0.02, "PBEsol on the mesh": 0.02}, "spin_in_its_sphere_in_HSE06": {"s": -0.006, "p": 0.006, "d": 0.014}, "isotropic_a_MHz": {"HSE06": -174, "DD-PBE0": -173, "r²SCAN": -206, "PBEsol": -120, "PBEsol on the mesh": -119}, "axial_b_MHz": {"HSE06": 17.9, "DD-PBE0": 17.9, "r²SCAN": 16.1, "PBEsol": 15.4, "PBEsol on the mesh": 15.4}, "principal_values_in_HSE06_MHz": [-193, -191, -139], "axis_of_b_in_HSE06": "-0.44 0.62 0.65", "quadrupole_coupling_eQVzz/h_MHz": {"HSE06": -151, "DD-PBE0": -151, "r²SCAN": -144, "PBEsol": -142, "PBEsol on the mesh": -142}, "η_in_HSE06": 0.67}, {"nucleus": "¹¹⁵In", "count": 1, "place_Å": "0.54 2.12 -1.44", "from_the_nearest_atom_with_the_most_spin_Å": 2.22, "neighbours": "5 O at 2.14 to 2.29 Å and 1 N at 2.22 Å", "spin_on_each_atom": {"HSE06": -0.005, "DD-PBE0": -0.005, "r²SCAN": -0.006, "PBEsol": -0.004, "PBEsol on the mesh": -0.004}, "spin_in_its_sphere_in_HSE06": {"s": -0.007, "p": -0.005, "d": 0.002}, "isotropic_a_MHz": {"HSE06": -180, "DD-PBE0": -176, "r²SCAN": -180, "PBEsol": -181, "PBEsol on the mesh": -180}, "axial_b_MHz": {"HSE06": -3.49, "DD-PBE0": -3.41, "r²SCAN": -3.65, "PBEsol": -2.5, "PBEsol on the mesh": -2.52}, "principal_values_in_HSE06_MHz": [-187, -178, -174], "axis_of_b_in_HSE06": "0.77 0.51 -0.38", "quadrupole_coupling_eQVzz/h_MHz": {"HSE06": 105, "DD-PBE0": 105, "r²SCAN": 101, "PBEsol": 101, "PBEsol on the mesh": 102}, "η_in_HSE06": 0.74}, {"nucleus": "¹⁷O", "count": 1, "place_Å": "-0.29 0.96 1.90", "from_the_nearest_atom_with_the_most_spin_Å": 2.68, "neighbours": "1 Al at 2.01 Å and 3 In at 2.21 to 2.26 Å", "spin_on_each_atom": {"HSE06": 0.064, "DD-PBE0": 0.065, "r²SCAN": 0.069, "PBEsol": 0.082, "PBEsol on the mesh": 0.082}, "spin_in_its_sphere_in_HSE06": {"s": 0.003, "p": 0.057}, "isotropic_a_MHz": {"HSE06": -20.9, "DD-PBE0": -20.6, "r²SCAN": -22.4, "PBEsol": -15.5, "PBEsol on the mesh": -15.7}, "core's_part_of_a_in_HSE06_MHz": 9.28, "axial_b_MHz": {"HSE06": -11.2, "DD-PBE0": -11.3, "r²SCAN": -11.9, "PBEsol": -13.3, "PBEsol on the mesh": -13.3}, "principal_values_in_HSE06_MHz": [-43.3, -9.88, -9.63], "axis_of_b_in_HSE06": "0.41 -0.11 0.90", "quadrupole_coupling_eQVzz/h_MHz": {"HSE06": 2.18, "DD-PBE0": 2.18, "r²SCAN": 2.13, "PBEsol": 2.11, "PBEsol on the mesh": 2.14}, "η_in_HSE06": 0.72}, {"nucleus": "¹⁷O", "count": 1, "place_Å": "-0.77 -1.33 -2.98", "from_the_nearest_atom_with_the_most_spin_Å": 2.86, "neighbours": "4 In at 2.16 to 2.21 Å", "spin_on_each_atom": {"HSE06": 0.032, "DD-PBE0": 0.032, "r²SCAN": 0.038, "PBEsol": 0.049, "PBEsol on the mesh": 0.048}, "spin_in_its_sphere_in_HSE06": {"s": 0.001, "p": 0.028}, "isotropic_a_MHz": {"HSE06": -9.87, "DD-PBE0": -9.7, "r²SCAN": -11.1, "PBEsol": -6.59, "PBEsol on the mesh": -6.75}, "core's_part_of_a_in_HSE06_MHz": 4.61, "axial_b_MHz": {"HSE06": -5.77, "DD-PBE0": -5.85, "r²SCAN": -6.87, "PBEsol": -8.28, "PBEsol on the mesh": -8.04}, "principal_values_in_HSE06_MHz": [-21.4, -4.27, -3.93], "axis_of_b_in_HSE06": "0.04 0.65 0.76", "quadrupole_coupling_eQVzz/h_MHz": {"HSE06": 1.04, "DD-PBE0": 1.03, "r²SCAN": 0.92, "PBEsol": 0.74, "PBEsol on the mesh": 0.72}, "η_in_HSE06": 0.2}, {"nucleus": "¹⁷O", "count": 1, "place_Å": "-3.50 1.09 -0.61", "from_the_nearest_atom_with_the_most_spin_Å": 2.97, "neighbours": "4 In at 2.16 to 2.24 Å", "spin_on_each_atom": {"HSE06": 0.023, "DD-PBE0": 0.023, "r²SCAN": 0.024, "PBEsol": 0.029, "PBEsol on the mesh": 0.03}, "spin_in_its_sphere_in_HSE06": {"s": 0.001, "p": 0.021}, "isotropic_a_MHz": {"HSE06": -3.94, "DD-PBE0": -3.81, "r²SCAN": -3.95, "PBEsol": -1.54, "PBEsol on the mesh": -1.76}, "core's_part_of_a_in_HSE06_MHz": 3.42, "axial_b_MHz": {"HSE06": -4.56, "DD-PBE0": -4.6, "r²SCAN": -4.81, "PBEsol": -5.29, "PBEsol on the mesh": -5.37}, "principal_values_in_HSE06_MHz": [-13.1, 0.94, 0.31], "axis_of_b_in_HSE06": "0.92 0.15 0.36", "quadrupole_coupling_eQVzz/h_MHz": {"HSE06": 2.11, "DD-PBE0": 2.11, "r²SCAN": 2.08, "PBEsol": 2.11, "PBEsol on the mesh": 2.09}, "η_in_HSE06": 0.6}], "agreement_between_methods": {"about": "Each is against HSE06. The overlap is 1 − Σ|s − s′|/Σ(|s| + |s′|) over all atoms, and is 1 where their spins are the same. The counts and the mean are over the shells above that have a principal value of 5 MHz or more in HSE06, and the mean is of the changes' sizes, in the principal value whose axis lies nearest to that of HSE06's largest. DD-PBE0 has nearly HSE06's share of exact exchange in this host, so their agreement is little test.", "DD-PBE0": {"overlap_of_the_atoms'_spins": 1.0, "shells_with_the_same_sign_of_a": "8 of 8", "same_strongest_shell": true, "mean_change_in_the_largest_principal_value_percent": 1}, "r²SCAN": {"overlap_of_the_atoms'_spins": 0.97, "shells_with_the_same_sign_of_a": "8 of 8", "same_strongest_shell": false, "mean_change_in_the_largest_principal_value_percent": 9}, "PBEsol": {"overlap_of_the_atoms'_spins": 0.9, "shells_with_the_same_sign_of_a": "8 of 8", "same_strongest_shell": true, "mean_change_in_the_largest_principal_value_percent": 9}}, "host_crystal": {"space_group": "Ia-3", "primitive_cell_Å": ["5.0785 5.0785 5.0785", "5.0785 -5.0785 -5.0785", "-5.0785 5.0785 -5.0785"], "supercell_matrix": [[-1, 1, 0], [-1, -1, -2], [-1, -2, -1]], "nearest_image_Å": 14.4}, "run_times": ["a rough start in PBEsol or PBEsol+U, an HSE06 relaxation, and the couplings in HSE06 and then in the three other methods, and in PBEsol on a mesh, in VASP (160 atoms): 11,905 s on 32 vCPUs (Intel Xeon)."]}